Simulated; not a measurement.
{"formula": "C16H12Cl2CoN8", "space_group": "P-1", "property": "orbital make-up of the electronic states", "method": {"name": "r²SCAN+rVV10, with Löwdin's projections of the states", "program": "our DFT code", "known_error": "In our tests on 61 crystals, our DFT code and VASP agreed within 0.05 eV on a centre and 1 point on a share nine times in ten, but another choice of orbitals often changes a share by 10 to 60% of itself, and typically moves a centre by 0.1 eV, or by 0.3 for an early metal's d and 0.7 for a metal's p."}, "notes": ["Our DFT code projects the states on free atoms' orbitals, made orthogonal by Löwdin's method, and our own script averages over energy, so counts and shares are approximate.", "A shell's centre is the mean energy of the middle 80% of its filled states, over all its element's atoms, and its marks are the means around their 10% and 90% points. Its count includes its share of the bonds, so a formally empty shell has one too.", "What a shell has below the lowest energy that is counted, as in the 2s bands of N, O and F, is left out, so its count can be short.", "Energies are from the valence-band top, and states are counted down to −12 eV. A shell may have gaps between its marks, so its centre is a mean and needn't be a level. Weight in a distant band can pull a mark far out, and the centre too.", "The shares of the highest filled and the lowest empty state are means over any states that are degenerate with them. Those within 0.3 eV can differ, since a flatter band nearby can outweigh that state.", "The rest of the states lies in shells that aren't named, such as most elements' outer s, or in no orbital, as between the atoms. Most metals' empty p shells aren't projected on, so their neighbours' counts and shares take in part of that weight.", "The remaining notes are on the crystal's structure and ground state.", "Without a U, the gap in r²SCAN+rVV10 of a compound with moments on an open d shell can be several times too narrow.", "r²SCAN+rVV10 can choose the wrong magnetic order, or give one to a crystal that really has none."], "caution": "The crystal's structure or ground state is in some doubt; see the notes after the results.", "structure": {"cell": {"a": 7.186, "b": 7.44, "c": 8.732, "alpha": 104.83, "beta": 94.56, "gamma": 105.59}, "sites": [["Co", "1a", 0, 0, 0], ["C", "2i", 0.1248, 0.1535, 0.3634], ["C", "2i", 0.2202, 0.6813, 0.9176], ["C", "2i", 0.2361, 0.3801, 0.9247], ["C", "2i", 0.2456, 0.2225, 0.5104], ["C", "2i", 0.3829, 0.132, 0.2291], ["C", "2i", 0.4271, 0.6723, 0.3229], ["C", "2i", 0.4461, 0.2482, 0.5158], ["C", "2i", 0.4854, 0.7992, 0.629], ["N", "2i", 0.1569, 0.8095, 0.913], ["N", "2i", 0.1855, 0.2169, 0.9242], ["N", "2i", 0.1915, 0.1092, 0.2242], ["N", "2i", 0.3132, 0.5561, 0.9205], ["H", "2i", -0.0314, 0.132, 0.3548], ["H", "2i", 0.1837, 0.2539, 0.6196], ["H", "2i", 0.3316, 0.7825, 0.6329], ["H", "2i", 0.4312, 0.0943, 0.1139], ["H", "2i", 0.4227, 0.5216, 0.268], ["H", "2i", 0.4844, 0.757, 0.2427], ["Cl", "2i", 0.1786, 0.6721, 0.3265]], "relaxed_in": "r²SCAN+rVV10", "starting_structure": "a measured one from the Crystallography Open Database"}, "values": {"filled_shells": {"Co 3d": {"electrons_per_atom": 7.2, "centre_eV": -2.01, "lower_mark_eV": -5.5, "upper_mark_eV": -0.2}, "C 2p": {"electrons_per_atom": 2.4, "centre_eV": -5.82, "lower_mark_eV": -9.0, "upper_mark_eV": -2.6}, "N 2p": {"electrons_per_atom": 3.4, "centre_eV": -4.52, "lower_mark_eV": -7.2, "upper_mark_eV": -1.7}, "H 1s": {"electrons_per_atom": 0.6, "centre_eV": -6.72, "lower_mark_eV": -9.9, "upper_mark_eV": -3.7}, "Cl 3p": {"electrons_per_atom": 5.1, "centre_eV": -3.79, "lower_mark_eV": -6.8, "upper_mark_eV": -2.6}}, "shares_within_0.3_eV_of_the_valence_band_top_percent": {"Co 3d": 84, "N 2p": 9, "C 2p": 6, "the rest": 1}, "shares_within_0.3_eV_of_the_conduction_band_bottom_percent": {"Co 3d": 78, "C 2p": 15, "N 2p": 4, "H 1s": 1, "the rest": 2}, "shares_of_the_highest_filled_state_percent": {"Co 3d": 79, "N 2p": 16, "C 2p": 3, "the rest": 1}, "shares_of_the_lowest_empty_state_percent": {"Co 3d": 77, "C 2p": 17, "N 2p": 4, "H 1s": 1, "the rest": 2}, "other_spins_edge_below_the_valence_band_top_eV": 0.47, "other_spins_edge_above_the_conduction_band_bottom_eV": 0.97, "top_and_bottom_have_opposite_spins": false}, "ground_state": {"method": "r²SCAN+rVV10", "program": "our DFT code", "energy_above_hull_meV_per_atom": 307, "magnetic_order": "ferromagnetic", "kind_of_order_is_decided_in_this_method": false}, "notes_on_the_results": {"notes": ["The remaining notes are on the crystal's structure and ground state.", "Its volume ends 6% smaller than in the measured structure from which it began. The calculation leaves out thermal and zero-point expansion.", "The magnetic order is undecided, since the lowest states are too close to rank with confidence. The spins lie 7.2 Å or more apart and hardly couple, so they would be paramagnetic at all but the lowest temperatures."]}, "run_times": {"this_property": ["Our DFT code, r²SCAN+rVV10 single point with density of states (39 atoms, 48 k-points, 448-point k-mesh for the density of states, spin-polarised): 6.9 min on 16 vCPUs (AMD EPYC)."]}}